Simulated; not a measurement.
{"formula": "V3Rh4Pd", "space_group": "Pmma", "property": "orbital make-up of the electronic states", "method": {"name": "r²SCAN, with Löwdin's projections of the states", "program": "our DFT code", "known_error": "In our tests on 61 crystals, our DFT code and VASP agreed within 0.05 eV on a centre and 1 point on a share nine times in ten, but another choice of orbitals often changes a share by 10 to 60% of itself, and typically moves a centre by 0.1 eV, or by 0.3 for an early metal's d and 0.7 for a metal's p."}, "notes": ["Our DFT code projects the states on free atoms' orbitals, made orthogonal by Löwdin's method, and our own script averages over energy, so counts and shares are approximate.", "A shell's centre is the mean energy of the middle 80% of its filled states, over all its element's atoms, and its marks are the means around their 10% and 90% points. Its count includes its share of the bonds, so a formally empty shell has one too.", "Energies are from the Fermi level, and states are counted down to −12 eV, or −17 for V 3d. A shell may have gaps between its marks, so its centre is a mean and needn't be a level. Weight in a distant band can pull a mark far out, and the centre too.", "Densities of states are of both spins, and are converged to about 5%, except beside narrow peaks and in dips. Those at the Fermi level are averaged over about 0.1 eV, so beside a steep edge they take in its tail.", "The rest of the states lies in shells that aren't named, such as most elements' outer s, or in no orbital, as between the atoms. Most metals' empty p shells aren't projected on, so their neighbours' counts and shares take in part of that weight.", "The remaining notes are on the crystal's structure and ground state.", "r²SCAN can give a metal moments that are too large, or that the real one lacks, and can choose the wrong order."], "structure": {"cell": {"a": 8.632, "b": 5.482, "c": 4.606}, "sites": [["V", "2a", 0, 0, 0], ["V", "2e", 0.25, 0, 0.3496], ["V", "2f", 0.25, 0.5, 0.339], ["Rh", "4h", 0, 0.2447, 0.5], ["Rh", "4k", 0.25, 0.2515, 0.8495], ["Pd", "2b", 0, 0.5, 0]], "relaxed_in": "r²SCAN", "starting_structure": "a calculated one from the Alexandria database"}, "values": {"filled_shells": {"V 3d": {"electrons_per_atom": 3.8, "centre_eV": -1.99, "lower_mark_eV": -4.7, "upper_mark_eV": -0.4}, "Rh 4d": {"electrons_per_atom": 8.2, "centre_eV": -3.05, "lower_mark_eV": -5.1, "upper_mark_eV": -0.9}, "Pd 4d": {"electrons_per_atom": 9.1, "centre_eV": -3.86, "lower_mark_eV": -5.5, "upper_mark_eV": -1.4}}, "states_at_the_fermi_level_per_eV_per_atom": 0.63, "mean_states_per_eV_per_atom_in_ranges_from_the_fermi_level": {"−1.5 to 0 eV": 1.1, "−0.3 to 0 eV": 0.84, "0 to 0.3 eV": 0.64, "0 to 1.5 eV": 1.13}, "shares_at_the_fermi_level_percent": {"V 3d": 42, "Rh 4d": 38, "Pd 4d": 8, "the rest": 12}, "states_at_the_fermi_level_per_eV_per_atom_of_its_element": {"V 3d": 0.71, "Rh 4d": 0.48, "Pd 4d": 0.39}}, "ground_state": {"method": "r²SCAN", "program": "our DFT code", "energy_above_hull_meV_per_atom": 58, "magnetic_order": "antiferromagnetic"}, "notes_on_the_results": {"notes": ["Within 1.5 eV of the Fermi level the density of states, per eV and atom and averaged over about 0.1 eV, is highest (1.53) at +1.20 eV. Within 1.5 eV of the Fermi level it is lowest (0.57) at +0.10 eV."]}, "run_times": {"this_property": ["Our DFT code, r²SCAN single point with density of states (32 atoms, 100 k-points, 800-point k-mesh for the density of states, spin-polarised): 16 min on 16 vCPUs (Intel Xeon)."]}}